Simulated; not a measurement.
{"material": "amorphous Pr₀.₈Zr₀.₂O₁.₆ on 4H-SiC", "family": "amorphous insulators on GaN and silicon carbide", "design": {"channel": "4H-SiC", "host": "Pr", "guest": "Zr", "share": 0.2, "nitrogen": 0}, "what": "one periodic stack of partly crystallised Pr₀.₈Zr₀.₂O₁.₆ and 4H-SiC(0001), with two interfaces", "formula": "Pr28Zr7C120H24O68Si120", "method": "Quenched from the melt with the learned potential PET-MAD, and partly relaxed in r²SCAN (our DFT code) with the channel's inner planes held. The barriers use this stack's line-up, HSE06 edges for the channel, and dielectric-dependent PBE0 edges for the vibrating glass. The channel is two mirrored halves, whose backs are capped with hydrogen and face each other across a gap.", "check_against_measurements": {"summary": "Barriers for holes were compared with 18 photoemission values from three groups, mostly of simple oxides on GaN. A change of insulator within one group's values was 0.63 eV off, against 1.03 eV for predicting no change, but among the metal oxides alone it was hardly better than predicting no change. Barriers for electrons failed the same check (1.6 eV off, no better than no change), and oxynitrides, the interface's own dipole and the other properties are unchecked.", "properties": {"barrier for holes": {"bar": "missed, with an error in a change of 0.63 eV, where 0.5 was allowed and predicting no change gives 1.03", "least_change_taken_as_resolved": "0.65 eV"}}, "failed": {"barrier for electrons": "an error in a change of 1.63 eV, against a bar of 0.50 and 1.60 for predicting no change"}}, "known_limit": "Against 12 measured cases on GaN and SiC, ten of this method's conduction edges were within about 0.8 eV, as often high as low. MgO's was about 3 eV too low, and that of an oxide of Al and Ti 1.5 eV too high. So a change in the barrier for electrons between insulators was no better than predicting none. Where our DFT code holds a lanthanide's 4f shell in the core, it uses pslibrary's PAW files with an added f projector. That projector was set by agreement with VASP, so a repeat in VASP isn't wholly independent.", "caveats": ["The learned potential treated Pr as La. DFT has Pr with its 4f shell in the core, so the edges leave out any 4f levels.", "By our own rule, a cell is partly crystallised if its cations' strongest Bragg peak is over half a perfect crystal's. Glassy ones have 0.15 to 0.4 of it, and some lie between.", "The hybrid's gaps of these glasses can miss those of real films by about 2 eV either way. Silica's is 9.9 eV against a measured 8.9 (Afanas'ev and Stesmans, 2000), and MgO's barriers on GaN are 2.3 eV for holes and 0.1 for electrons, against a measured 1.2 and 2.8 (Supardan and colleagues, 2019)."], "caution": "Some of these results are doubtful; see the notes after them.", "quench_ps": 13.8, "partly_crystallised": true, "strongest_bragg_peak_of_the_cations": 0.557, "barriers_ev": {"electrons": 0.425, "holes": 1.609}, "r2scan_gap_at_one_k_point_ev": 1.695, "largest_force_left_ev_angstrom": 0.127, "structure_from_learned_potential": {"lattice_angstrom": [[9.228, 5.328, 0.0], [-9.228, 5.328, 0.0], [0.0, 0.0, 45.917]], "sites_fractional": [["Si", 0.9994, 0.5095, 0.5983], ["Si", 0.1656, 0.8429, 0.5967], ["Si", 0.9888, 0.9986, 0.5973], ["Si", 0.1644, 0.3339, 0.5997], ["Si", 0.3299, 0.6671, 0.599], ["Si", 0.3338, 0.1695, 0.5986], ["Si", 0.5025, 0.5015, 0.5966], ["Si", 0.6613, 0.8316, 0.5966], ["Si", 0.4949, 0.998, 0.5969], ["Si", 0.665, 0.3342, 0.5961], ["Si", 0.8316, 0.6695, 0.5931], ["Si", 0.8264, 0.1644, 0.5972], ["C", 0.166, 0.6721, 0.5841], ["C", 0.3327, 0.0046, 0.5828], ["C", 0.1627, 0.1662, 0.5851], ["C", 0.3314, 0.4998, 0.5846], ["C", 0.4953, 0.8312, 0.5834], ["C", 0.4985, 0.334, 0.583], ["C", 0.6643, 0.6684, 0.582], ["C", 0.827, 1.0, 0.5826], ["C", 0.6632, 0.1663, 0.583], ["C", 0.8323, 0.5012, 0.5825], ["C", 0.9976, 0.8374, 0.5825], ["C", 0.9975, 0.3365, 0.5855], ["Si", 0.167, 0.6677, 0.5426], ["Si", 0.3334, 0.0011, 0.5421], ["Si", 0.1662, 0.1669, 0.543], ["Si", 0.3326, 0.4998, 0.5429], ["Si", 0.4987, 0.8326, 0.5423], ["Si", 0.4992, 0.3328, 0.5421], ["Si", 0.6664, 0.667, 0.5414], ["Si", 0.8322, 0.0001, 0.5419], ["Si", 0.666, 0.1663, 0.5421], ["Si", 0.8335, 0.5003, 0.5416], ["Si", 0.9997, 0.8342, 0.5416], ["Si", 0.9998, 0.3341, 0.5431], ["C", 0.1667, 0.5, 0.5284], ["C", 0.3333, 0.8333, 0.5284], ["C", 0.1667, 1.0, 0.5284], ["C", 0.3333, 0.3333, 0.5284], ["C", 0.5, 0.6667, 0.5284], ["C", 0.5, 0.1667, 0.5284], ["C", 0.6667, 0.5, 0.5284], ["C", 0.8333, 0.8333, 0.5284], ["C", 0.6667, 1.0, 0.5284], ["C", 0.8333, 0.3333, 0.5284], ["C", 0.0, 0.6667, 0.5284], ["C", 0.0, 0.1667, 0.5284], ["Si", 0.1667, 0.5, 0.4872], ["Si", 0.3333, 0.8333, 0.4872], ["Si", 0.1667, 1.0, 0.4872], ["Si", 0.3333, 0.3333, 0.4872], ["Si", 0.5, 0.6667, 0.4872], ["Si", 0.5, 0.1667, 0.4872], ["Si", 0.6667, 0.5, 0.4872], ["Si", 0.8333, 0.8333, 0.4872], ["Si", 0.6667, 1.0, 0.4872], ["Si", 0.8333, 0.3333, 0.4872], ["Si", 0.0, 0.6667, 0.4872], ["Si", 0.0, 0.1667, 0.4872], ["C", 0.1667, 0.6667, 0.4734], ["C", 0.3333, 0.0, 0.4734], ["C", 0.1667, 0.1667, 0.4734], ["C", 0.3333, 0.5, 0.4734], ["C", 0.5, 0.8333, 0.4734], ["C", 0.5, 0.3333, 0.4734], ["C", 0.6667, 0.6667, 0.4734], ["C", 0.8333, 0.0, 0.4734], ["C", 0.6667, 0.1667, 0.4734], ["C", 0.8333, 0.5, 0.4734], ["C", 0.0, 0.8333, 0.4734], ["C", 0.0, 0.3333, 0.4734], ["Si", 0.1667, 0.6667, 0.4323], ["Si", 0.3333, 0.0, 0.4323], ["Si", 0.1667, 0.1667, 0.4323], ["Si", 0.3333, 0.5, 0.4323], ["Si", 0.5, 0.8333, 0.4323], ["Si", 0.5, 0.3333, 0.4323], ["Si", 0.6667, 0.6667, 0.4323], ["Si", 0.8333, 0.0, 0.4323], ["Si", 0.6667, 0.1667, 0.4323], ["Si", 0.8333, 0.5, 0.4323], ["Si", 0.0, 0.8333, 0.4323], ["Si", 0.0, 0.3333, 0.4323], ["C", 1.0, 0.5, 0.4187], ["C", 0.1667, 0.8333, 0.4187], ["C", 0.0, 0.0, 0.4187], ["C", 0.1667, 0.3333, 0.4187], ["C", 0.3333, 0.6667, 0.4187], ["C", 0.3333, 0.1667, 0.4187], ["C", 0.5, 0.5, 0.4187], ["C", 0.6667, 0.8333, 0.4187], ["C", 0.5, 1.0, 0.4187], ["C", 0.6667, 0.3333, 0.4187], ["C", 0.8333, 0.6667, 0.4187], ["C", 0.8333, 0.1667, 0.4187], ["Si", 1.0, 0.5, 0.3775], ["Si", 0.1667, 0.8333, 0.3775], ["Si", 0.0, 0.0, 0.3775], ["Si", 0.1667, 0.3333, 0.3775], ["Si", 0.3333, 0.6667, 0.3775], ["Si", 0.3333, 0.1667, 0.3775], ["Si", 0.5, 0.5, 0.3775], ["Si", 0.6667, 0.8333, 0.3775], ["Si", 0.5, 1.0, 0.3775], ["Si", 0.6667, 0.3333, 0.3775], ["Si", 0.8333, 0.6667, 0.3775], ["Si", 0.8333, 0.1667, 0.3775], ["C", 0.1667, 0.6667, 0.3637], ["C", 0.3333, 0.0, 0.3637], ["C", 0.1667, 0.1667, 0.3637], ["C", 0.3333, 0.5, 0.3637], ["C", 0.5, 0.8333, 0.3637], ["C", 0.5, 0.3333, 0.3637], ["C", 0.6667, 0.6667, 0.3637], ["C", 0.8333, 0.0, 0.3637], ["C", 0.6667, 0.1667, 0.3637], ["C", 0.8333, 0.5, 0.3637], ["C", 0.0, 0.8333, 0.3637], ["C", 0.0, 0.3333, 0.3637], ["H", 0.1667, 0.6667, 0.3404], ["H", 0.3333, 0.0, 0.3404], ["H", 0.1667, 0.1667, 0.3404], ["H", 0.3333, 0.5, 0.3404], ["H", 0.5, 0.8333, 0.3404], ["H", 0.5, 0.3333, 0.3404], ["H", 0.6667, 0.6667, 0.3404], ["H", 0.8333, 0.0, 0.3404], ["H", 0.6667, 0.1667, 0.3404], ["H", 0.8333, 0.5, 0.3404], ["H", 0.0, 0.8333, 0.3404], ["H", 0.0, 0.3333, 0.3404], ["Si", 0.0009, 0.5024, 0.9996], ["Si", 0.1703, 0.8373, 0.999], ["Si", 0.9997, 0.9995, 0.0044], ["Si", 0.1675, 0.3315, 0.0001], ["Si", 0.3355, 0.6693, 0.9981], ["Si", 0.334, 0.1658, 0.0011], ["Si", 0.4983, 0.4944, 0.9986], ["Si", 0.6682, 0.8354, 0.9987], ["Si", 0.5031, 0.0005, 0.0005], ["Si", 0.6665, 0.3314, 0.9983], ["Si", 0.8312, 0.6687, 0.9987], ["Si", 0.8389, 0.1701, 0.0007], ["C", 0.169, 0.6693, 0.0128], ["C", 0.3353, 0.0006, 0.0141], ["C", 0.1682, 0.167, 0.0148], ["C", 0.3343, 0.5009, 0.0125], ["C", 0.501, 0.8327, 0.0135], ["C", 0.5012, 0.332, 0.0137], ["C", 0.6641, 0.6658, 0.0127], ["C", 0.8329, 0.0, 0.0144], ["C", 0.6695, 0.1682, 0.0135], ["C", 0.832, 0.5006, 0.0126], ["C", 0.0008, 0.8315, 0.0137], ["C", 0.0038, 0.3369, 0.0141], ["Si", 0.1675, 0.6672, 0.0543], ["Si", 0.3337, 0.9999, 0.0549], ["Si", 0.1668, 0.1667, 0.0556], ["Si", 0.3337, 0.5008, 0.0541], ["Si", 0.4999, 0.8327, 0.0545], ["Si", 0.5008, 0.3335, 0.0547], ["Si", 0.6658, 0.6662, 0.0541], ["Si", 0.8329, 0.9996, 0.0553], ["Si", 0.6671, 0.1674, 0.0546], ["Si", 0.8326, 0.4998, 0.0541], ["Si", 0.0001, 0.8327, 0.055], ["Si", 0.0009, 0.3345, 0.0549], ["C", 0.1667, 0.5, 0.0684], ["C", 0.3333, 0.8333, 0.0684], ["C", 0.1667, 1.0, 0.0684], ["C", 0.3333, 0.3333, 0.0684], ["C", 0.5, 0.6667, 0.0684], ["C", 0.5, 0.1667, 0.0684], ["C", 0.6667, 0.5, 0.0684], ["C", 0.8333, 0.8333, 0.0684], ["C", 0.6667, 1.0, 0.0684], ["C", 0.8333, 0.3333, 0.0684], ["C", 0.0, 0.6667, 0.0684], ["C", 0.0, 0.1667, 0.0684], ["Si", 0.1667, 0.5, 0.1097], ["Si", 0.3333, 0.8333, 0.1097], ["Si", 0.1667, 1.0, 0.1097], ["Si", 0.3333, 0.3333, 0.1097], ["Si", 0.5, 0.6667, 0.1097], ["Si", 0.5, 0.1667, 0.1097], ["Si", 0.6667, 0.5, 0.1097], ["Si", 0.8333, 0.8333, 0.1097], ["Si", 0.6667, 1.0, 0.1097], ["Si", 0.8333, 0.3333, 0.1097], ["Si", 0.0, 0.6667, 0.1097], ["Si", 0.0, 0.1667, 0.1097], ["C", 0.1667, 0.6667, 0.1234], ["C", 0.3333, 0.0, 0.1234], ["C", 0.1667, 0.1667, 0.1234], ["C", 0.3333, 0.5, 0.1234], ["C", 0.5, 0.8333, 0.1234], ["C", 0.5, 0.3333, 0.1234], ["C", 0.6667, 0.6667, 0.1234], ["C", 0.8333, 0.0, 0.1234], ["C", 0.6667, 0.1667, 0.1234], ["C", 0.8333, 0.5, 0.1234], ["C", 0.0, 0.8333, 0.1234], ["C", 0.0, 0.3333, 0.1234], ["Si", 0.1667, 0.6667, 0.1645], ["Si", 0.3333, 0.0, 0.1645], ["Si", 0.1667, 0.1667, 0.1645], ["Si", 0.3333, 0.5, 0.1645], ["Si", 0.5, 0.8333, 0.1645], ["Si", 0.5, 0.3333, 0.1645], ["Si", 0.6667, 0.6667, 0.1645], ["Si", 0.8333, 0.0, 0.1645], ["Si", 0.6667, 0.1667, 0.1645], ["Si", 0.8333, 0.5, 0.1645], ["Si", 0.0, 0.8333, 0.1645], ["Si", 0.0, 0.3333, 0.1645], ["C", 1.0, 0.5, 0.1781], ["C", 0.1667, 0.8333, 0.1781], ["C", 0.0, 0.0, 0.1781], ["C", 0.1667, 0.3333, 0.1781], ["C", 0.3333, 0.6667, 0.1781], ["C", 0.3333, 0.1667, 0.1781], ["C", 0.5, 0.5, 0.1781], ["C", 0.6667, 0.8333, 0.1781], ["C", 0.5, 1.0, 0.1781], ["C", 0.6667, 0.3333, 0.1781], ["C", 0.8333, 0.6667, 0.1781], ["C", 0.8333, 0.1667, 0.1781], ["Si", 1.0, 0.5, 0.2193], ["Si", 0.1667, 0.8333, 0.2193], ["Si", 0.0, 0.0, 0.2193], ["Si", 0.1667, 0.3333, 0.2193], ["Si", 0.3333, 0.6667, 0.2193], ["Si", 0.3333, 0.1667, 0.2193], ["Si", 0.5, 0.5, 0.2193], ["Si", 0.6667, 0.8333, 0.2193], ["Si", 0.5, 1.0, 0.2193], ["Si", 0.6667, 0.3333, 0.2193], ["Si", 0.8333, 0.6667, 0.2193], ["Si", 0.8333, 0.1667, 0.2193], ["C", 0.1667, 0.6667, 0.2331], ["C", 0.3333, 0.0, 0.2331], ["C", 0.1667, 0.1667, 0.2331], ["C", 0.3333, 0.5, 0.2331], ["C", 0.5, 0.8333, 0.2331], ["C", 0.5, 0.3333, 0.2331], ["C", 0.6667, 0.6667, 0.2331], ["C", 0.8333, 0.0, 0.2331], ["C", 0.6667, 0.1667, 0.2331], ["C", 0.8333, 0.5, 0.2331], ["C", 0.0, 0.8333, 0.2331], ["C", 0.0, 0.3333, 0.2331], ["H", 0.1667, 0.6667, 0.2564], ["H", 0.3333, 0.0, 0.2564], ["H", 0.1667, 0.1667, 0.2564], ["H", 0.3333, 0.5, 0.2564], ["H", 0.5, 0.8333, 0.2564], ["H", 0.5, 0.3333, 0.2564], ["H", 0.6667, 0.6667, 0.2564], ["H", 0.8333, 0.0, 0.2564], ["H", 0.6667, 0.1667, 0.2564], ["H", 0.8333, 0.5, 0.2564], ["H", 0.0, 0.8333, 0.2564], ["H", 0.0, 0.3333, 0.2564], ["Pr", 0.5766, 0.8609, 0.7265], ["O", 0.0489, 0.9661, 0.8922], ["O", 0.3415, 0.176, 0.6343], ["O", 0.1612, 0.8668, 0.6314], ["Zr", 0.3418, 0.8588, 0.9348], ["O", 0.4023, 0.6074, 0.8331], ["O", 0.5261, 0.5113, 0.6317], ["Pr", 0.529, 0.2678, 0.7994], ["O", 0.3291, 0.0201, 0.7934], ["O", 0.6737, 0.342, 0.6314], ["O", 0.2134, 0.2208, 0.8373], ["O", 0.9334, 0.5852, 0.8739], ["Zr", 0.3434, 0.8424, 0.8029], ["O", 0.7818, 0.3789, 0.6874], ["Pr", 0.1748, 0.6241, 0.8639], ["O", 0.7913, 0.103, 0.7454], ["Pr", 0.4686, 0.4366, 0.7379], ["O", 0.3445, 0.8077, 0.7577], ["O", 0.3094, 0.2458, 0.9064], ["O", 0.4622, 0.436, 0.7918], ["Pr", 0.712, 0.1104, 0.9275], ["O", 0.6085, 0.4581, 0.9095], ["O", 0.7835, 0.5937, 0.8192], ["Pr", 0.5713, 0.8656, 0.8604], ["O", 0.6439, 0.7054, 0.8778], ["O", 0.3111, 0.5279, 0.8963], ["Pr", 0.8874, 0.7663, 0.8606], ["O", 0.8431, 0.3456, 0.9096], ["O", 0.6593, 0.8222, 0.632], ["Pr", 0.8007, 0.1074, 0.7949], ["O", 0.6753, 0.8465, 0.9635], ["Pr", 0.6188, 0.6804, 0.8009], ["O", 0.3108, 0.9921, 0.6891], ["Pr", 0.8792, 0.7549, 0.7263], ["O", 0.6492, 0.0284, 0.6864], ["O", 0.1137, 0.722, 0.7205], ["Pr", 0.3734, 0.5071, 0.6667], ["O", 0.321, 0.6593, 0.6346], ["Pr", 0.2925, 0.0538, 0.8682], ["O", 0.0145, 0.7909, 0.774], ["Zr", 0.0484, 0.1929, 0.7287], ["O", 0.1048, 0.8902, 0.8376], ["Zr", 0.7716, 0.9666, 0.6636], ["O", 0.5709, 0.51, 0.6927], ["Pr", 0.9958, 0.1528, 0.8655], ["O", 0.6475, 0.7191, 0.7529], ["O", 0.1555, 0.6534, 0.8103], ["Zr", 0.1854, 0.5896, 0.7363], ["O", 0.3391, 0.678, 0.9619], ["O", 0.1754, 0.7068, 0.9118], ["Pr", 0.1393, 0.0503, 0.6664], ["O", 0.9879, 0.1826, 0.9139], ["O", 0.8587, 0.9472, 0.8243], ["Pr", 0.275, 0.9754, 0.7385], ["O", 0.8543, 0.1736, 0.966], ["O", 0.5607, 0.8979, 0.8043], ["O", 0.432, 0.0756, 0.9155], ["O", 0.6566, 0.3226, 0.9623], ["Pr", 0.0888, 0.0121, 0.7993], ["Pr", 0.9596, 0.3367, 0.665], ["Pr", 0.5494, 0.6671, 0.9296], ["O", 0.964, 0.7691, 0.6787], ["O", 0.9626, 0.1204, 0.6863], ["O", 0.5107, 0.8595, 0.9113], ["O", 0.7585, 0.296, 0.804], ["O", 0.0626, 0.0064, 0.734], ["O", 0.4881, 0.9927, 0.6319], ["Pr", 0.1926, 0.749, 0.669], ["O", 0.4911, 0.4745, 0.9632], ["Pr", 0.2094, 0.4269, 0.8033], ["Pr", 0.7849, 0.3298, 0.7358], ["O", 0.2485, 0.2865, 0.7106], ["O", 0.1637, 0.335, 0.6358], ["Pr", 0.5392, 0.1578, 0.6659], ["O", 0.3359, 0.6606, 0.7012], ["O", 0.3254, 0.166, 0.9657], ["O", 0.3589, 0.871, 0.8489], ["O", 0.7763, 0.5261, 0.7571], ["Pr", 0.873, 0.5588, 0.9277], ["Pr", 0.7794, 0.3423, 0.8592], ["O", 0.182, 0.8531, 0.9636], ["O", 0.9609, 0.988, 0.6325], ["Pr", 0.7563, 0.5658, 0.6587], ["Zr", 0.4768, 0.2803, 0.9333], ["O", 0.3046, 0.5194, 0.7581], ["O", 0.7476, 0.1039, 0.8679], ["O", 0.8146, 0.1504, 0.633], ["O", 0.5066, 0.2243, 0.7452], ["O", 0.7299, 0.8266, 0.6956], ["O", 0.0432, 0.386, 0.7148], ["O", 0.5179, 0.2653, 0.8512], ["O", 0.0548, 0.2041, 0.7754], ["Pr", 0.0945, 0.0724, 0.9376], ["Pr", 0.436, 0.4428, 0.8685], ["O", 0.503, 0.9957, 0.9653], ["O", 0.0077, 0.4817, 0.7656], ["O", 0.833, 0.6822, 0.9636], ["O", 0.001, 0.5055, 0.9643], ["Zr", 0.9317, 0.5939, 0.7897], ["Pr", 0.1143, 0.4289, 0.9299], ["O", 0.9966, 0.5281, 0.634], ["O", 0.1663, 0.3136, 0.965], ["O", 0.0285, 0.3738, 0.8462]]}, "structure_after_r2scan": {"lattice_angstrom": [[9.228, 5.328, 0.0], [-9.228, 5.328, 0.0], [0.0, 0.0, 45.917]], "sites_fractional": [["Si", 0.0028, 0.5085, 0.599], ["Si", 0.1692, 0.8413, 0.5971], ["Si", 0.9927, 0.0006, 0.5979], ["Si", 0.1668, 0.3341, 0.5999], ["Si", 0.3329, 0.6659, 0.5994], ["Si", 0.3349, 0.168, 0.599], ["Si", 0.5052, 0.4997, 0.5967], ["Si", 0.6651, 0.8339, 0.5972], ["Si", 0.4959, 0.9959, 0.597], ["Si", 0.6632, 0.3297, 0.5962], ["Si", 0.8338, 0.6698, 0.5873], ["Si", 0.828, 0.1635, 0.5975], ["C", 0.1681, 0.6709, 0.5844], ["C", 0.3339, 0.0034, 0.5829], ["C", 0.1648, 0.1663, 0.5852], ["C", 0.3344, 0.4995, 0.5848], ["C", 0.498, 0.8302, 0.5836], ["C", 0.4992, 0.3324, 0.5829], ["C", 0.6665, 0.6689, 0.582], ["C", 0.8303, 0.0002, 0.5828], ["C", 0.6645, 0.1648, 0.583], ["C", 0.8332, 0.5008, 0.5834], ["C", 0.0003, 0.8375, 0.5828], ["C", 0.9989, 0.3361, 0.5857], ["Si", 0.1679, 0.6675, 0.5429], ["Si", 0.3339, 0.0009, 0.5423], ["Si", 0.1664, 0.167, 0.5433], ["Si", 0.333, 0.4993, 0.5431], ["Si", 0.4993, 0.8327, 0.5426], ["Si", 0.4985, 0.3318, 0.5422], ["Si", 0.6657, 0.6672, 0.5408], ["Si", 0.8326, 0.0006, 0.5422], ["Si", 0.6656, 0.1655, 0.5423], ["Si", 0.8334, 0.4993, 0.5412], ["Si", 0.0009, 0.8351, 0.5411], ["Si", 0.0004, 0.334, 0.5433], ["C", 0.1667, 0.5, 0.5284], ["C", 0.3333, 0.8333, 0.5284], ["C", 0.1667, 1.0, 0.5284], ["C", 0.3333, 0.3333, 0.5284], ["C", 0.5, 0.6667, 0.5284], ["C", 0.5, 0.1667, 0.5284], ["C", 0.6667, 0.5, 0.5284], ["C", 0.8333, 0.8333, 0.5284], ["C", 0.6667, 1.0, 0.5284], ["C", 0.8333, 0.3333, 0.5284], ["C", 0.0, 0.6667, 0.5284], ["C", 0.0, 0.1667, 0.5284], ["Si", 0.1667, 0.5, 0.4872], ["Si", 0.3333, 0.8333, 0.4872], ["Si", 0.1667, 1.0, 0.4872], ["Si", 0.3333, 0.3333, 0.4872], ["Si", 0.5, 0.6667, 0.4872], ["Si", 0.5, 0.1667, 0.4872], ["Si", 0.6667, 0.5, 0.4872], ["Si", 0.8333, 0.8333, 0.4872], ["Si", 0.6667, 1.0, 0.4872], ["Si", 0.8333, 0.3333, 0.4872], ["Si", 0.0, 0.6667, 0.4872], ["Si", 0.0, 0.1667, 0.4872], ["C", 0.1667, 0.6667, 0.4734], ["C", 0.3333, 0.0, 0.4734], ["C", 0.1667, 0.1667, 0.4734], ["C", 0.3333, 0.5, 0.4734], ["C", 0.5, 0.8333, 0.4734], ["C", 0.5, 0.3333, 0.4734], ["C", 0.6667, 0.6667, 0.4734], ["C", 0.8333, 0.0, 0.4734], ["C", 0.6667, 0.1667, 0.4734], ["C", 0.8333, 0.5, 0.4734], ["C", 0.0, 0.8333, 0.4734], ["C", 0.0, 0.3333, 0.4734], ["Si", 0.1667, 0.6667, 0.4323], ["Si", 0.3333, 0.0, 0.4323], ["Si", 0.1667, 0.1667, 0.4323], ["Si", 0.3333, 0.5, 0.4323], ["Si", 0.5, 0.8333, 0.4323], ["Si", 0.5, 0.3333, 0.4323], ["Si", 0.6667, 0.6667, 0.4323], ["Si", 0.8333, 0.0, 0.4323], ["Si", 0.6667, 0.1667, 0.4323], ["Si", 0.8333, 0.5, 0.4323], ["Si", 0.0, 0.8333, 0.4323], ["Si", 0.0, 0.3333, 0.4323], ["C", 1.0, 0.5, 0.4187], ["C", 0.1667, 0.8333, 0.4187], ["C", 0.0, 0.0, 0.4187], ["C", 0.1667, 0.3333, 0.4187], ["C", 0.3333, 0.6667, 0.4187], ["C", 0.3333, 0.1667, 0.4187], ["C", 0.5, 0.5, 0.4187], ["C", 0.6667, 0.8333, 0.4187], ["C", 0.5, 1.0, 0.4187], ["C", 0.6667, 0.3333, 0.4187], ["C", 0.8333, 0.6667, 0.4187], ["C", 0.8333, 0.1667, 0.4187], ["Si", 1.0, 0.5, 0.3775], ["Si", 0.1667, 0.8333, 0.3775], ["Si", 0.0, 0.0, 0.3775], ["Si", 0.1667, 0.3333, 0.3775], ["Si", 0.3333, 0.6667, 0.3775], ["Si", 0.3333, 0.1667, 0.3775], ["Si", 0.5, 0.5, 0.3775], ["Si", 0.6667, 0.8333, 0.3775], ["Si", 0.5, 1.0, 0.3775], ["Si", 0.6667, 0.3333, 0.3775], ["Si", 0.8333, 0.6667, 0.3775], ["Si", 0.8333, 0.1667, 0.3775], ["C", 0.1667, 0.6667, 0.3637], ["C", 0.3333, 0.0, 0.3637], ["C", 0.1667, 0.1667, 0.3637], ["C", 0.3333, 0.5, 0.3637], ["C", 0.5, 0.8333, 0.3637], ["C", 0.5, 0.3333, 0.3637], ["C", 0.6667, 0.6667, 0.3637], ["C", 0.8333, 0.0, 0.3637], ["C", 0.6667, 0.1667, 0.3637], ["C", 0.8333, 0.5, 0.3637], ["C", 0.0, 0.8333, 0.3637], ["C", 0.0, 0.3333, 0.3637], ["H", 0.1667, 0.6667, 0.3404], ["H", 0.3333, 0.0, 0.3404], ["H", 0.1667, 0.1667, 0.3404], ["H", 0.3333, 0.5, 0.3404], ["H", 0.5, 0.8333, 0.3404], ["H", 0.5, 0.3333, 0.3404], ["H", 0.6667, 0.6667, 0.3404], ["H", 0.8333, 0.0, 0.3404], ["H", 0.6667, 0.1667, 0.3404], ["H", 0.8333, 0.5, 0.3404], ["H", 0.0, 0.8333, 0.3404], ["H", 0.0, 0.3333, 0.3404], ["Si", 0.0002, 0.5005, 0.9991], ["Si", 0.1717, 0.8361, 0.9985], ["Si", 0.9984, 0.9979, 0.0092], ["Si", 0.1662, 0.3301, 0.9998], ["Si", 0.3351, 0.6667, 0.9981], ["Si", 0.3352, 0.1638, 0.0009], ["Si", 0.4973, 0.4924, 0.9985], ["Si", 0.6669, 0.8323, 0.998], ["Si", 0.5031, 0.9984, 0.9999], ["Si", 0.666, 0.3297, 0.9982], ["Si", 0.8293, 0.6656, 0.9976], ["Si", 0.8386, 0.1702, 0.0004], ["C", 0.1683, 0.6678, 0.0124], ["C", 0.3356, 0.9991, 0.0139], ["C", 0.1677, 0.1648, 0.0145], ["C", 0.3332, 0.4984, 0.0124], ["C", 0.5012, 0.8312, 0.0132], ["C", 0.5007, 0.3304, 0.0136], ["C", 0.6642, 0.6643, 0.0123], ["C", 0.8318, 0.9986, 0.0141], ["C", 0.6689, 0.1663, 0.0133], ["C", 0.832, 0.4996, 0.0122], ["C", 0.0004, 0.8307, 0.0127], ["C", 0.0034, 0.3358, 0.014], ["Si", 0.1677, 0.6671, 0.0539], ["Si", 0.3344, 0.9996, 0.0547], ["Si", 0.1674, 0.1671, 0.056], ["Si", 0.3334, 0.5007, 0.054], ["Si", 0.4998, 0.8321, 0.0542], ["Si", 0.5009, 0.3329, 0.0545], ["Si", 0.6652, 0.6653, 0.0538], ["Si", 0.8318, 0.9993, 0.0557], ["Si", 0.667, 0.1673, 0.0544], ["Si", 0.8321, 0.4993, 0.0538], ["Si", 1.0, 0.8317, 0.0553], ["Si", 0.0008, 0.3348, 0.0547], ["C", 0.1667, 0.5, 0.0684], ["C", 0.3333, 0.8333, 0.0684], ["C", 0.1667, 1.0, 0.0684], ["C", 0.3333, 0.3333, 0.0684], ["C", 0.5, 0.6667, 0.0684], ["C", 0.5, 0.1667, 0.0684], ["C", 0.6667, 0.5, 0.0684], ["C", 0.8333, 0.8333, 0.0684], ["C", 0.6667, 1.0, 0.0684], ["C", 0.8333, 0.3333, 0.0684], ["C", 0.0, 0.6667, 0.0684], ["C", 0.0, 0.1667, 0.0684], ["Si", 0.1667, 0.5, 0.1097], ["Si", 0.3333, 0.8333, 0.1097], ["Si", 0.1667, 1.0, 0.1097], ["Si", 0.3333, 0.3333, 0.1097], ["Si", 0.5, 0.6667, 0.1097], ["Si", 0.5, 0.1667, 0.1097], ["Si", 0.6667, 0.5, 0.1097], ["Si", 0.8333, 0.8333, 0.1097], ["Si", 0.6667, 1.0, 0.1097], ["Si", 0.8333, 0.3333, 0.1097], ["Si", 0.0, 0.6667, 0.1097], ["Si", 0.0, 0.1667, 0.1097], ["C", 0.1667, 0.6667, 0.1234], ["C", 0.3333, 0.0, 0.1234], ["C", 0.1667, 0.1667, 0.1234], ["C", 0.3333, 0.5, 0.1234], ["C", 0.5, 0.8333, 0.1234], ["C", 0.5, 0.3333, 0.1234], ["C", 0.6667, 0.6667, 0.1234], ["C", 0.8333, 0.0, 0.1234], ["C", 0.6667, 0.1667, 0.1234], ["C", 0.8333, 0.5, 0.1234], ["C", 0.0, 0.8333, 0.1234], ["C", 0.0, 0.3333, 0.1234], ["Si", 0.1667, 0.6667, 0.1645], ["Si", 0.3333, 0.0, 0.1645], ["Si", 0.1667, 0.1667, 0.1645], ["Si", 0.3333, 0.5, 0.1645], ["Si", 0.5, 0.8333, 0.1645], ["Si", 0.5, 0.3333, 0.1645], ["Si", 0.6667, 0.6667, 0.1645], ["Si", 0.8333, 0.0, 0.1645], ["Si", 0.6667, 0.1667, 0.1645], ["Si", 0.8333, 0.5, 0.1645], ["Si", 0.0, 0.8333, 0.1645], ["Si", 0.0, 0.3333, 0.1645], ["C", 1.0, 0.5, 0.1781], ["C", 0.1667, 0.8333, 0.1781], ["C", 0.0, 0.0, 0.1781], ["C", 0.1667, 0.3333, 0.1781], ["C", 0.3333, 0.6667, 0.1781], ["C", 0.3333, 0.1667, 0.1781], ["C", 0.5, 0.5, 0.1781], ["C", 0.6667, 0.8333, 0.1781], ["C", 0.5, 1.0, 0.1781], ["C", 0.6667, 0.3333, 0.1781], ["C", 0.8333, 0.6667, 0.1781], ["C", 0.8333, 0.1667, 0.1781], ["Si", 1.0, 0.5, 0.2193], ["Si", 0.1667, 0.8333, 0.2193], ["Si", 0.0, 0.0, 0.2193], ["Si", 0.1667, 0.3333, 0.2193], ["Si", 0.3333, 0.6667, 0.2193], ["Si", 0.3333, 0.1667, 0.2193], ["Si", 0.5, 0.5, 0.2193], ["Si", 0.6667, 0.8333, 0.2193], ["Si", 0.5, 1.0, 0.2193], ["Si", 0.6667, 0.3333, 0.2193], ["Si", 0.8333, 0.6667, 0.2193], ["Si", 0.8333, 0.1667, 0.2193], ["C", 0.1667, 0.6667, 0.2331], ["C", 0.3333, 0.0, 0.2331], ["C", 0.1667, 0.1667, 0.2331], ["C", 0.3333, 0.5, 0.2331], ["C", 0.5, 0.8333, 0.2331], ["C", 0.5, 0.3333, 0.2331], ["C", 0.6667, 0.6667, 0.2331], ["C", 0.8333, 0.0, 0.2331], ["C", 0.6667, 0.1667, 0.2331], ["C", 0.8333, 0.5, 0.2331], ["C", 0.0, 0.8333, 0.2331], ["C", 0.0, 0.3333, 0.2331], ["H", 0.1667, 0.6667, 0.2564], ["H", 0.3333, 0.0, 0.2564], ["H", 0.1667, 0.1667, 0.2564], ["H", 0.3333, 0.5, 0.2564], ["H", 0.5, 0.8333, 0.2564], ["H", 0.5, 0.3333, 0.2564], ["H", 0.6667, 0.6667, 0.2564], ["H", 0.8333, 0.0, 0.2564], ["H", 0.6667, 0.1667, 0.2564], ["H", 0.8333, 0.5, 0.2564], ["H", 0.0, 0.8333, 0.2564], ["H", 0.0, 0.3333, 0.2564], ["Pr", 0.5802, 0.8536, 0.7259], ["O", 0.0519, 0.9566, 0.8909], ["O", 0.3438, 0.1751, 0.6347], ["O", 0.1613, 0.8626, 0.6316], ["Zr", 0.3372, 0.8444, 0.9346], ["O", 0.3932, 0.5895, 0.8337], ["O", 0.54, 0.5142, 0.6313], ["Pr", 0.526, 0.2573, 0.7987], ["O", 0.3372, 0.009, 0.7927], ["O", 0.674, 0.3348, 0.6312], ["O", 0.2122, 0.2084, 0.8346], ["O", 0.9295, 0.5707, 0.8741], ["Zr", 0.3398, 0.8266, 0.8048], ["O", 0.7747, 0.3638, 0.6872], ["Pr", 0.1739, 0.6068, 0.8639], ["O", 0.7107, 0.0731, 0.7513], ["Pr", 0.4885, 0.4337, 0.7369], ["O", 0.3421, 0.769, 0.7598], ["O", 0.3069, 0.2333, 0.9057], ["O", 0.4606, 0.4298, 0.7915], ["Pr", 0.7084, 0.0917, 0.9281], ["O", 0.6047, 0.451, 0.91], ["O", 0.7911, 0.5975, 0.817], ["Pr", 0.5682, 0.8506, 0.861], ["O", 0.6435, 0.6896, 0.8766], ["O", 0.3085, 0.5152, 0.8975], ["Pr", 0.8921, 0.7554, 0.8593], ["O", 0.8337, 0.3262, 0.9095], ["O", 0.6695, 0.824, 0.6324], ["Pr", 0.7902, 0.0947, 0.797], ["O", 0.6768, 0.8438, 0.9627], ["Pr", 0.6194, 0.6721, 0.8016], ["O", 0.3229, 0.984, 0.6894], ["Pr", 0.8893, 0.7552, 0.726], ["O", 0.6611, 0.0268, 0.686], ["O", 0.1237, 0.7096, 0.7193], ["Pr", 0.3807, 0.4991, 0.6662], ["O", 0.3237, 0.6552, 0.6349], ["Pr", 0.294, 0.0442, 0.8673], ["O", 0.0296, 0.7864, 0.7718], ["Zr", 0.1023, 0.224, 0.7277], ["O", 0.1109, 0.8789, 0.8364], ["Zr", 0.7876, 0.9664, 0.6644], ["O", 0.588, 0.5172, 0.6921], ["Pr", 0.9932, 0.1377, 0.8646], ["O", 0.6441, 0.7055, 0.753], ["O", 0.151, 0.6385, 0.811], ["Zr", 0.1902, 0.5788, 0.7359], ["O", 0.3396, 0.673, 0.9618], ["O", 0.1694, 0.6879, 0.9126], ["Pr", 0.1506, 0.0473, 0.6679], ["O", 0.9816, 0.166, 0.9135], ["O", 0.8625, 0.9332, 0.8245], ["Pr", 0.2817, 0.9589, 0.7391], ["O", 0.8552, 0.1715, 0.966], ["O", 0.5562, 0.8772, 0.8075], ["O", 0.4261, 0.063, 0.9149], ["O", 0.6552, 0.3202, 0.9621], ["Pr", 0.0856, 0.0006, 0.7983], ["Pr", 0.962, 0.3298, 0.6649], ["Pr", 0.5459, 0.655, 0.9295], ["O", 0.9681, 0.7563, 0.6785], ["O", 0.9814, 0.1241, 0.6871], ["O", 0.5098, 0.8493, 0.9114], ["O", 0.7591, 0.2956, 0.8044], ["O", 0.0972, 0.0184, 0.7326], ["O", 0.4868, 0.9847, 0.6318], ["Pr", 0.2033, 0.746, 0.6684], ["O", 0.4894, 0.4712, 0.9632], ["Pr", 0.207, 0.4015, 0.8029], ["Pr", 0.7861, 0.3159, 0.7362], ["O", 0.2779, 0.2892, 0.7022], ["O", 0.1674, 0.3382, 0.6359], ["Pr", 0.5466, 0.1499, 0.6661], ["O", 0.3421, 0.6478, 0.7013], ["O", 0.3251, 0.1623, 0.9654], ["O", 0.3544, 0.8547, 0.8504], ["O", 0.7849, 0.5236, 0.7548], ["Pr", 0.8672, 0.5432, 0.9272], ["Pr", 0.7776, 0.3285, 0.8588], ["O", 0.1815, 0.8518, 0.9631], ["O", 0.9704, 0.9899, 0.6332], ["Pr", 0.7605, 0.5514, 0.6596], ["Zr", 0.4775, 0.2698, 0.9331], ["O", 0.2578, 0.4263, 0.7506], ["O", 0.7481, 0.0902, 0.8642], ["O", 0.8167, 0.1474, 0.6333], ["O", 0.5079, 0.2249, 0.7452], ["O", 0.7508, 0.833, 0.6971], ["O", 0.0374, 0.3734, 0.7138], ["O", 0.5191, 0.2577, 0.851], ["O", 0.0316, 0.1779, 0.7754], ["Pr", 0.1049, 0.0681, 0.9354], ["Pr", 0.4371, 0.4343, 0.8685], ["O", 0.503, 0.9931, 0.9646], ["O", 0.0127, 0.4734, 0.7649], ["O", 0.8334, 0.6788, 0.9625], ["O", 0.999, 0.4996, 0.9637], ["Zr", 0.9368, 0.5874, 0.7882], ["Pr", 0.1033, 0.4115, 0.9299], ["O", 0.9978, 0.5254, 0.6347], ["O", 0.1637, 0.3049, 0.965], ["O", 0.0314, 0.3589, 0.8456]]}, "definitions": "The barrier for holes is the channel's valence edge less the insulator's, and that for electrons is the insulator's conduction edge less the channel's. By our own rule, the glass's valence edge passes over one filled level for every 20 anions, which in oxides usually puts it 0.2 to 0.7 eV under the highest, and with nitrogen can put it further. Its conduction edge passes over up to as many empty levels that are spread over fewer than ten atoms.", "notes_on_the_results": {"caveats": ["Half or more of this design's stacks partly crystallised, so its mean barriers aren't those of a wholly amorphous insulator."]}, "run_times": ["r²SCAN and HSE06 on the channel's crystal in our DFT code (8 atoms): 8 s on 16 vCPUs (Intel Xeon).", "melt, quench and vibrations of the glass with PET-MAD, 6 runs (91 atoms): 1,418 to 2,698 s each on 4 vCPUs (AMD EPYC).", "r²SCAN relaxation of the glass in our DFT code, 6 runs (91 atoms): 192 to 502 s each on 16 vCPUs (AMD EPYC, Intel Xeon).", "levels of the glass in our DFT code, once with HSE06 and twice with dielectric-dependent PBE0, 6 runs (91 atoms): 203 to 387 s each on 16 vCPUs (AMD EPYC, Intel Xeon).", "melt and quench of the insulator on the channel with PET-MAD, 10 runs (271 atoms): 1,052 to 3,157 s each on 16 vCPUs (AMD EPYC).", "r²SCAN relaxation of the stack in our DFT code, 10 runs (367 atoms): 281 to 550 s each on 16 vCPUs (AMD EPYC, Intel Xeon)."]}